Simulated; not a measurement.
{"formula": "NaMgGa(SO4)3", "space_group": "R3c", "property": "relaxed structure and formation energy", "method": {"name": "r²SCAN", "program": "dft", "known_error": "On oxides and halides in our tests, it missed measured formation enthalpies by 0.07 eV per atom and volumes by 1% on average. Its competing phases and elements may have used any of our builds. Put on one zero, their energies agreed within 0.13 meV per atom in nine of ten, but about one magnetic run in fifty ended in another state."}, "notes": ["A learned potential took the relaxation's first steps, and DFT finished it. No distortion of lower symmetry was looked for, except any that an order of spins or orbitals brings, so the crystal may be unstable against one.", "The hull is built from a list of measured and predicted phases of these elements, in the same method. Most of those were relaxed by a learned potential and then loosely by DFT, which in a few left the potential's cell as it was.", "A label such as O1 counts that element's sites, in the structure's order.", "Our list of phases has no other structure of this formula, so none was compared.", "The relaxed crystal is itself among the listed phases, one from the Materials Project.", "The gap in r²SCAN is typically 20 to 30% too narrow, by our tests."], "values": {"formation_energy_eV_per_atom": -1.863, "energy_above_hull_meV_per_atom": 2, "cohesive_energy_eV_per_atom": 4.56, "band_gap_eV": 4.59, "gap_is_direct": true, "least_direct_gap_eV": 4.59, "density_g_per_cm3": 2.99, "volume_Å3_per_atom": 12.49, "magnetic_order": "none", "dimensions_of_bonding": 3, "is_polar": true, "nearest_neighbours_Å": {"S–O": 1.45, "Ga–O": 1.95, "Mg–O": 1.98, "Na–O": 2.41}, "neighbours": {"Na": "6 O (3 at 2.41 and 3 at 2.43 Å)", "Mg": "6 O (3 at 1.98 and 3 at 2.05 Å) [MgO₆ octahedron, angles 86 to 93°]", "Ga": "6 O (3 at 1.95 and 3 at 2.00 Å) [GaO₆ octahedron, angles 80 to 97°]", "S": "4 O (1 at 1.45, 1 at 1.46 and 2 at 1.49 Å)", "O1": "1 S at 1.45 Å and 1 Mg at 1.98 Å", "O2": "1 S at 1.49 Å, 1 Ga at 2.00 Å (S–O–Ga 139°) and 1 Na at 2.41 Å", "O3": "1 S at 1.49 Å and 1 Ga at 1.95 Å (S–O–Ga 151°)", "O4": "1 S at 1.46 Å, 1 Mg at 2.05 Å and 1 Na at 2.43 Å"}, "shortest_distances_of_other_pairs_Å": {"Na–Mg": 3.09, "Na–Ga": 3.24}, "lowest_mixture_of_other_formulas": [{"formula": "NaGa(SO4)2", "space_group": "C2/m", "share_of_atoms": 0.667, "formation_energy_eV_per_atom": -1.737, "structure_is_from": "the Materials Project"}, {"formula": "MgSO4", "space_group": "Cmcm", "share_of_atoms": 0.333, "formation_energy_eV_per_atom": -2.123, "structure_is_from": "the Materials Project"}], "energy_above_that_mixture_meV_per_atom": 2}, "structure": {"cell": {"a": 8.488, "c": 21.63}, "sites": [["Na", "6a", 0, 0, 0.0008], ["Mg", "6a", 0, 0, 0.1436], ["Ga", "6a", 0, 0, 0.3511], ["S", "18b", 0.0447, 0.3698, 0.4148], ["O", "18b", 0.0053, 0.199, 0.6932], ["O", "18b", 0.0325, 0.1882, 0.4131], ["O", "18b", 0.1487, 0.4565, 0.4723], ["O", "18b", 0.1499, 0.4719, 0.7515]], "relaxed_in": "r²SCAN", "before_relaxation": {"source": "a calculated one from the Materials Project", "space_group": "R3c", "cell": {"a": 8.539, "c": 22.303}, "sites": [["Na", "6a", 0, 0, 0], ["Mg", "6a", 0, 0, 0.1467], ["Ga", "6a", 0, 0, 0.3488], ["S", "18b", 0.0428, 0.3726, 0.4148], ["O", "18b", 0.0216, 0.2064, 0.6951], ["O", "18b", 0.026, 0.189, 0.4096], ["O", "18b", 0.1542, 0.4513, 0.4706], ["O", "18b", 0.1553, 0.4715, 0.7553]]}}, "notes_on_the_results": {"notes": ["Through its 6 O, Na shares faces with 1 Mg and 1 Ga, and corners with 6 S. Through its 6 O, Mg shares a face with 1 Na, and corners with 6 S. Through its 6 O, Ga shares a face with 1 Na, and corners with 6 S. Through its 4 O, S shares corners with 2 Na, 2 Mg and 2 Ga.", "The formation energy is relative to bcc Na, hcp Mg, α-Ga, orthorhombic S₈ and O₂ molecules.", "No moments survive from a start with parallel spins.", "The band gap is direct, at Γ."]}, "run_times": {"relaxation_and_ground_state": ["The learned potential PET-MAD, first guess at the structure, which DFT may not use (36 atoms): 14 s on 4 vCPUs (Intel Xeon).", "r²SCAN single point (36 atoms, 3×3×3 k-mesh, spin-polarised): 41 s on 4 vCPUs (Intel Xeon).", "r²SCAN single point (36 atoms, 108 k-points): 13 s on 16 vCPUs (Intel Xeon).", "r²SCAN relaxation (36 atoms, 3×3×3 k-mesh, 6 steps): 18 s on 16 vCPUs (Intel Xeon).", "r²SCAN single point with band energies (36 atoms, 3×3×3 k-mesh, bands at 35 k-points): 27 s on 16 vCPUs (Intel Xeon).", "r²SCAN single point with band energies (36 atoms, 3×3×3 k-mesh, bands at 3 k-points): 22 s on 4 vCPUs (Intel Xeon).", "Together these used 21 vCPU-minutes."]}}